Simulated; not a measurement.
{"formula": "CdPaI2F6", "space_group": "Cmmm", "property": "plasma frequency and Fermi velocity", "method": {"name": "r²SCAN+rVV10", "program": "The DFT code and BoltzTraP2 26.3.1", "known_error": "In our tests on 28 metals, its plasma frequencies missed the measured ones by 13% in the median and were mostly too high, most of all in the magnets Fe and FeSn, at 1.7 and 2.6 times the measured."}, "notes": ["BoltzTraP2 interpolated the bands from 16184 irreducible k-points. The sums over the Fermi surface are at 300 K, without spin–orbit coupling. The plasma frequency is Drude's, unscreened. All electrons are taken to have one mean free path λ, which isn't calculated. Correlations that make electrons heavier are left out.", "In reality an actinide's 5f bands are much changed by spin–orbit coupling and by correlation, which are left out, so these figures are only a rough guide wherever those bands reach the Fermi level.", "The remaining notes are on the crystal's structure and ground state.", "Few compounds of Pa have been made, so a missing competing phase is likelier than usual."], "caution": "Some of these results are doubtful; see the notes after them.", "structure": {"cell": {"a": 6.339, "b": 11.086, "c": 6.511}, "sites": [["Cd", "2a", 0, 0, 0], ["Pa", "2c", 0.5, 0, 0.5], ["I", "4i", 0, 0.2483, 0], ["F", "4j", 0, 0.3165, 0.5], ["F", "8o", 0.2606, 0, 0.2665]], "relaxed_in": "r²SCAN+rVV10", "starting_structure": "a calculated one from the Alexandria database"}, "values": {"plasma_frequency_eV": 3.11, "rms_fermi_velocity_1e5_m_per_s": 13.8, "resistivity_times_mean_free_path_1e-16_ohm_m2": 69.9, "lowest_plasma_frequency_eV": 0.01, "highest_plasma_frequency_eV": 5.39, "resistivity_times_mean_free_path_along_best_axis_1e-16_ohm_m2": 23.3, "resistivity_times_mean_free_path_along_worst_axis_1e-16_ohm_m2": null}, "ground_state": {"method": "r²SCAN+rVV10", "program": "dft", "energy_above_hull_meV_per_atom": 82, "magnetic_order": "none"}, "notes_on_the_results": {"notes": ["The plasma frequency is 5.39 eV along a, 0.11 along b and 0.01 along c, with a root mean square of 3.11. On their own k-mesh, these sums have 0.044 states per eV and atom at the Fermi level.", "The resistivity times λ is 23.3 × 10⁻¹⁶ Ω m² along a, 54000 along b and over 100000 along c, with a harmonic mean of 69.9. A product of over 999 isn't given as a value, since it is only rough, and the k-mesh's noise can make it far too low.", "A plasma frequency under 0.2 eV may be mostly the k-mesh's noise.", "Its free electrons move almost only along one direction. Such a metal often opens a gap by a Peierls distortion, which needs a larger cell or less symmetry than the relaxation allows.", "The remaining notes are on the crystal's structure and ground state.", "In our runs, under 1% of the halogen-rich crystals that began from a measured structure were metals without moments. So the real crystal may distort, split its valences or take moments, and have a gap, though HSE06 seldom opened one in such a metal's own structure."]}, "run_times": {"this_property": ["r²SCAN+rVV10 single point with band energies, 24 runs (10 atoms, 200 k-points): from 5 s (bands at 60 k-points) to 72 s (bands at 2,023 k-points) on 16 vCPUs, summing to 8.9 min.", "BoltzTraP2, band interpolation and Boltzmann transport, 5 runs (10 atoms, 2 bands): from 2 s (60 irreducible k-points) to 46 s (2,707 irreducible k-points) on 4 vCPUs (AMD EPYC), summing to 64 s.", "BoltzTraP2, band interpolation and Boltzmann transport, 2 runs (10 atoms, 2 bands): 2.5 min (7,800 irreducible k-points) and 18 min (16,184 irreducible k-points) on 32 vCPUs.", "Together these used 14 vCPU-hours."]}}